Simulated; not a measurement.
{"series": "CCCCC* → CCCC* + C*, on the clean faces of conductors", "what_changes": "the face", "about": "These values are gathered from the members' own records, and the series may have further members that aren't given here. A pair of members is compared in the methods that have both. The methods disagree on it if two put it in opposite orders, each by more than any stated margin, and it's otherwise too close to tell if one is within that margin. Signs are counted likewise. A percentage is null where the mean size is within the margin. Agreement between methods doesn't show that they're right.", "quantities": [{"quantity": "the reaction's energy, in eV", "methods_and_checks": ["Plane-wave PAW DFT. rev-vdW-DF2 made the structures and vibrations, from starts that learned potentials proposed, and r²SCAN+rVV10, optB88-vdW and RPBE are single points on those structures. optB88-vdW is close kin to rev-vdW-DF2, so their agreement shows little, and RPBE has no dispersion, so it binds large fragments too weakly. A star marks what is adsorbed. Each fragment is alone in its cell on a clean face, where a film that grows is crowded and rough. Energies are electronic, with no zero-point energy unless they say so. Against 9 binding energies of H, O and small molecules on Ru, Rh and Ir, derived from measurements, the mean absolute error was 0.33 eV (29% of the mean size) in rev-vdW-DF2, 0.49 (43%) in r²SCAN+rVV10, 0.33 (29%) in optB88-vdW and 0.29 (25%) in RPBE. In rev-vdW-DF2, all of them were too strong. RPBE's error is mostly that of NH₃ and two alkanes, which it binds too weakly or not at all. In rev-vdW-DF2, 7 differences between them of over 0.2 eV (0.61 on average) were 25% off, and 100% had the right sign. So rev-vdW-DF2 missed our pass mark (0.2 eV and 25%, with differences under 50% off and 85% right in sign). Trends between faces are barely tested. No measured case had a halogen, a precursor or a large ligand, or was on Mo or a compound. No measured case had B, Si, P, a bare cluster or a C–C scission, and the error in an energy of formation grows with each atom."], "members": [{"member": "Al₃Sc(111)", "note": "C* has an atom of C sunk below the slab's outer ones, and lies 0.60 eV in rev-vdW-DF2 under its lowest pose without that. Sites under a face weren't sought, so another face's or fragment's may have been missed.", "rev-vdW-DF2": -0.13, "r²SCAN+rVV10": -0.07, "optB88-vdW": -0.22, "RPBE": 0.14}, {"member": "Al₃Ta(110)", "rev-vdW-DF2": 0.72, "r²SCAN+rVV10": 0.96, "optB88-vdW": 0.67, "RPBE": 1.05}, {"member": "Al₃Ti(110)", "rev-vdW-DF2": 0.71, "r²SCAN+rVV10": 0.78, "optB88-vdW": 0.61, "RPBE": 0.87}, {"member": "C54-TiSi₂(111)", "note": "C* moves an atom of the slab by 1.31 Å, so it doesn't simply lie on the face as that was cut. CCCC* moves an atom of the slab by 1.1 Å, so it doesn't simply lie on the face as that was cut.", "rev-vdW-DF2": 0.43, "r²SCAN+rVV10": 0.53, "optB88-vdW": 0.34, "RPBE": 0.49}, {"member": "CoAl(110)", "rev-vdW-DF2": -0.36, "r²SCAN+rVV10": -0.61, "optB88-vdW": -0.29, "RPBE": -0.23}, {"member": "CoSi(100)", "note": "C* moves an atom of the slab by 0.83 Å, so it doesn't simply lie on the face as that was cut.", "rev-vdW-DF2": 0.81, "r²SCAN+rVV10": 0.9, "optB88-vdW": 0.61, "RPBE": 0.8}, {"member": "CoSi₂(111)", "note": "CCCCC* moves an atom of the slab by 1.28 Å, so it doesn't simply lie on the face as that was cut. C* moves an atom of the slab by 1.04 Å, so it doesn't simply lie on the face as that was cut. CCCC* moves an atom of the slab by 1.12 Å, so it doesn't simply lie on the face as that was cut.", "rev-vdW-DF2": 1.01, "r²SCAN+rVV10": 0.8, "optB88-vdW": 1.1, "RPBE": 1.22}, {"member": "CsCl-type RuSi(110)", "note": "CCCC* moves an atom of the slab by 1.09 Å, so it doesn't simply lie on the face as that was cut.", "rev-vdW-DF2": 0.29, "r²SCAN+rVV10": 0.21, "optB88-vdW": 0.18, "RPBE": 0.7}, {"member": "Ir(111)", "rev-vdW-DF2": -0.15, "r²SCAN+rVV10": -0.38, "optB88-vdW": -0.03, "RPBE": -0.06}, {"member": "Ir(211)", "rev-vdW-DF2": -0.45, "r²SCAN+rVV10": -0.68, "optB88-vdW": -0.05, "RPBE": -0.09}, {"member": "IrAl(110)", "rev-vdW-DF2": 0.4, "r²SCAN+rVV10": 0.24, "optB88-vdW": 0.47, "RPBE": 0.66}, {"member": "IrSi(011)", "rev-vdW-DF2": 0.92, "r²SCAN+rVV10": 0.87, "optB88-vdW": 0.91, "RPBE": 0.77}, {"member": "MnP-type RhSi(011)", "rev-vdW-DF2": 0.89, "r²SCAN+rVV10": 0.91, "optB88-vdW": 0.79, "RPBE": 0.73}, {"member": "Mo(110)", "rev-vdW-DF2": -0.69, "r²SCAN+rVV10": -0.77, "optB88-vdW": -0.7, "RPBE": -0.59}, {"member": "Mo(321)", "rev-vdW-DF2": 0.04, "r²SCAN+rVV10": -0.02, "optB88-vdW": 0.01, "RPBE": 0.03}, {"member": "Mo₃Si(110)", "rev-vdW-DF2": 0.97, "r²SCAN+rVV10": 1.08, "optB88-vdW": 1.01, "RPBE": 0.96}, {"member": "NbSi₂(10-12)", "rev-vdW-DF2": -0.47, "r²SCAN+rVV10": -0.55, "optB88-vdW": -0.5, "RPBE": -0.35}, {"member": "NiAl(110)", "rev-vdW-DF2": 0.47, "r²SCAN+rVV10": 0.33, "optB88-vdW": 0.36, "RPBE": 0.58}, {"member": "NiSi(111)", "note": "CCCCC* moves distant atoms of the slab by up to 0.54 Å, so its energy may include a change of the face itself. C* moves distant atoms of the slab by up to 0.46 Å, so its energy may include a change of the face itself.", "rev-vdW-DF2": -0.16, "r²SCAN+rVV10": -0.39, "optB88-vdW": -0.05, "RPBE": 0.01}, {"member": "NiSi₂(111)", "note": "CCCC* moves an atom of the slab by 1.09 Å, so it doesn't simply lie on the face as that was cut.", "rev-vdW-DF2": 1.12, "r²SCAN+rVV10": 1.62, "optB88-vdW": 1.09, "RPBE": 1.16}, {"member": "PtSi(011)", "rev-vdW-DF2": 0.98, "r²SCAN+rVV10": 0.95, "optB88-vdW": 0.96, "RPBE": 1.03}, {"member": "Rh(111)", "rev-vdW-DF2": -0.23, "r²SCAN+rVV10": -0.36, "optB88-vdW": -0.19, "RPBE": -0.21}, {"member": "Rh(211)", "rev-vdW-DF2": -0.97, "r²SCAN+rVV10": -1.07, "optB88-vdW": -0.82, "RPBE": -0.94}, {"member": "RhAl(110)", "rev-vdW-DF2": 0.92, "r²SCAN+rVV10": 0.8, "optB88-vdW": 0.98, "RPBE": 1.18}, {"member": "Ru(0001)", "rev-vdW-DF2": -0.21, "r²SCAN+rVV10": -0.32, "optB88-vdW": -0.21, "RPBE": -0.19}, {"member": "Ru(10-15)", "rev-vdW-DF2": -0.62, "r²SCAN+rVV10": -0.69, "optB88-vdW": -0.52, "RPBE": -0.58}, {"member": "RuAl(100)", "rev-vdW-DF2": 0.95, "r²SCAN+rVV10": 1.02, "optB88-vdW": 1.06, "RPBE": 1.04}, {"member": "TaSi₂(10-12)", "note": "C* moves an atom of the slab by 0.83 Å, so it doesn't simply lie on the face as that was cut.", "rev-vdW-DF2": -0.37, "r²SCAN+rVV10": -0.51, "optB88-vdW": -0.47, "RPBE": -0.28}, {"member": "tetragonal MoSi₂(112)", "note": "CCCCC* moves an atom of the slab by 1.08 Å, so it doesn't simply lie on the face as that was cut. C* moves distant atoms of the slab by up to 0.43 Å, so its energy may include a change of the face itself.", "rev-vdW-DF2": 0.89, "r²SCAN+rVV10": 0.96, "optB88-vdW": 0.86, "RPBE": 0.86}, {"member": "tetragonal WSi₂(112)", "note": "CCCCC* moves an atom of the slab by 1.09 Å, so it doesn't simply lie on the face as that was cut. C* moves distant atoms of the slab by up to 0.41 Å, so its energy may include a change of the face itself.", "rev-vdW-DF2": 0.86, "r²SCAN+rVV10": 0.92, "optB88-vdW": 0.84, "RPBE": 0.81}, {"member": "γ-TiAl(110)", "rev-vdW-DF2": 0.45, "r²SCAN+rVV10": 0.43, "optB88-vdW": 0.32, "RPBE": 0.53}, {"member": "δ-Ni₂Si(100)", "rev-vdW-DF2": 0.61, "r²SCAN+rVV10": 0.45, "optB88-vdW": 0.81, "RPBE": 0.66}, {"member": "θ-CuAl₂(001)", "note": "CCCCC* moves distant atoms of the slab by up to 0.49 Å, so its energy may include a change of the face itself.", "rev-vdW-DF2": 0.52, "r²SCAN+rVV10": 0.62, "optB88-vdW": 0.44, "RPBE": 0.48}], "agreement": {"margin": 0.05, "all methods but RPBE": {"on_each_member's_sign": {"agree": 29, "disagree": 0, "too_close_to_tell": 4}, "on_each_pair's_order": {"agree": 434, "disagree": 37, "too_close_to_tell": 57}}, "all methods": {"on_each_member's_sign": {"agree": 28, "disagree": 1, "too_close_to_tell": 4}, "on_each_pair's_order": {"agree": 414, "disagree": 60, "too_close_to_tell": 54}}, "r²SCAN+rVV10 against rev-vdW-DF2": {"on_each_member's_sign": {"agree": 32, "disagree": 0, "too_close_to_tell": 1}, "on_each_pair's_order": {"agree": 459, "disagree": 16, "too_close_to_tell": 53}, "mean_difference": -0.0361, "mean_absolute_difference_as_percent_of_the_mean_size": 21.1, "mean_absolute_difference_in_changes_between_members_as_percent_of_their_mean_size": 24.0}, "optB88-vdW against rev-vdW-DF2": {"on_each_member's_sign": {"agree": 29, "disagree": 0, "too_close_to_tell": 4}, "on_each_pair's_order": {"agree": 468, "disagree": 10, "too_close_to_tell": 50}, "mean_difference": 0.00667, "mean_absolute_difference_as_percent_of_the_mean_size": 14.7, "mean_absolute_difference_in_changes_between_members_as_percent_of_their_mean_size": 18.2}, "RPBE against rev-vdW-DF2": {"on_each_member's_sign": {"agree": 30, "disagree": 1, "too_close_to_tell": 2}, "on_each_pair's_order": {"agree": 454, "disagree": 24, "too_close_to_tell": 50}, "mean_difference": 0.0936, "mean_absolute_difference_as_percent_of_the_mean_size": 20.3, "mean_absolute_difference_in_changes_between_members_as_percent_of_their_mean_size": 21.6}}}, {"quantity": "the barrier, as the rise from the reactants to the highest of them, the top and the products, in eV", "methods_and_checks": ["Plane-wave PAW DFT. rev-vdW-DF2 made the structures and vibrations, from starts that learned potentials proposed, and r²SCAN+rVV10, optB88-vdW and RPBE are single points on those structures. optB88-vdW is close kin to rev-vdW-DF2, so their agreement shows little, and RPBE has no dispersion, so it binds large fragments too weakly. A star marks what is adsorbed. Each fragment is alone in its cell on a clean face, where a film that grows is crowded and rough. Energies are electronic, with no zero-point energy unless they say so. Against 15 barriers of small molecules on Ru, Rh, Ir and NiAl, derived from measurements (three are those of functionals that match molecular beams, one of them RPBE), the mean absolute error was 0.41 eV (46% of the mean size) in rev-vdW-DF2, 0.50 (55%) in r²SCAN+rVV10, 0.35 (39%) in optB88-vdW and 0.16 (18%) in RPBE. On average rev-vdW-DF2 put the 7 from the gas 0.56 eV (77%) too low, the 5 splittings on the surface 0.29 eV (31%) too low and the 3 recombinations 0.28 eV (22%) too high. In rev-vdW-DF2, 29 differences between them of over 0.2 eV (0.87 on average) were 58% off, and 86% had the right sign. So rev-vdW-DF2 missed our pass mark (0.2 eV and 25%, with differences under 50% off and 85% right in sign). RPBE met it. Trends between faces are barely tested. No measured case had a halogen, a precursor or a large ligand, or was on Mo or a silicide. No measured case had B, Si, P, a bare cluster or a C–C scission, and the error in an energy of formation grows with each atom."], "members": [{"member": "Al₃Sc(111)", "note": "C* has an atom of C sunk below the slab's outer ones, and lies 0.60 eV in rev-vdW-DF2 under its lowest pose without that. Sites under a face weren't sought, so another face's or fragment's may have been missed.", "rev-vdW-DF2": 1.47, "r²SCAN+rVV10": 1.5, "optB88-vdW": 1.37, "RPBE": 1.63}, {"member": "Al₃Ta(110)", "rev-vdW-DF2": 1.27, "r²SCAN+rVV10": 1.54, "optB88-vdW": 1.23, "RPBE": 1.56}, {"member": "Al₃Ti(110)", "rev-vdW-DF2": 1.09, "r²SCAN+rVV10": 1.19, "optB88-vdW": 1.02, "RPBE": 1.22}, {"member": "C54-TiSi₂(111)", "note": "C* moves an atom of the slab by 1.31 Å, so it doesn't simply lie on the face as that was cut. CCCC* moves an atom of the slab by 1.1 Å, so it doesn't simply lie on the face as that was cut. The top moves an atom of the slab by 0.76 Å, so it doesn't simply lie on the face as that was cut. ", "rev-vdW-DF2": 1.4, "r²SCAN+rVV10": 1.52, "optB88-vdW": 1.35, "RPBE": 1.51}, {"member": "CoAl(110)", "rev-vdW-DF2": 1.44, "r²SCAN+rVV10": 1.38, "optB88-vdW": 1.47, "RPBE": 1.51}, {"member": "CoSi(100)", "note": "C* moves an atom of the slab by 0.83 Å, so it doesn't simply lie on the face as that was cut. On a rigid slab the saddle has no imaginary mode, so its lowest one is left out of the rates. ", "rev-vdW-DF2": 1.48, "r²SCAN+rVV10": 1.38, "optB88-vdW": 1.54, "RPBE": 1.59}, {"member": "CoSi₂(111)", "note": "CCCCC* moves an atom of the slab by 1.28 Å, so it doesn't simply lie on the face as that was cut. C* moves an atom of the slab by 1.04 Å, so it doesn't simply lie on the face as that was cut. CCCC* moves an atom of the slab by 1.12 Å, so it doesn't simply lie on the face as that was cut. The top moves an atom of the slab by 1.06 Å, so it doesn't simply lie on the face as that was cut. ", "rev-vdW-DF2": 1.45, "r²SCAN+rVV10": 1.38, "optB88-vdW": 1.54, "RPBE": 1.66}, {"member": "CsCl-type RuSi(110)", "note": "CCCC* moves an atom of the slab by 1.09 Å, so it doesn't simply lie on the face as that was cut.", "rev-vdW-DF2": 1.74, "r²SCAN+rVV10": 1.68, "optB88-vdW": 1.82, "RPBE": 2.08}, {"member": "Ir(111)", "rev-vdW-DF2": 1.28, "r²SCAN+rVV10": 1.16, "optB88-vdW": 1.48, "RPBE": 1.38}, {"member": "Ir(211)", "rev-vdW-DF2": 1.36, "r²SCAN+rVV10": 1.38, "optB88-vdW": 1.41, "RPBE": 1.46}, {"member": "IrAl(110)", "rev-vdW-DF2": 2.03, "r²SCAN+rVV10": 2.14, "optB88-vdW": 2.01, "RPBE": 2.14}, {"member": "IrSi(011)", "rev-vdW-DF2": 1.45, "r²SCAN+rVV10": 1.8, "optB88-vdW": 1.24, "RPBE": 1.3}, {"member": "MnP-type RhSi(011)", "rev-vdW-DF2": 1.96, "r²SCAN+rVV10": 2.12, "optB88-vdW": 1.88, "RPBE": 1.79}, {"member": "Mo(110)", "rev-vdW-DF2": 0.83, "r²SCAN+rVV10": 0.87, "optB88-vdW": 0.84, "RPBE": 0.85}, {"member": "Mo(321)", "rev-vdW-DF2": 0.73, "r²SCAN+rVV10": 0.75, "optB88-vdW": 0.73, "RPBE": 0.73}, {"member": "Mo₃Si(110)", "rev-vdW-DF2": 1.39, "r²SCAN+rVV10": 1.58, "optB88-vdW": 1.45, "RPBE": 1.39}, {"member": "NbSi₂(10-12)", "note": "The top moves an atom of the slab by 1.07 Å, so it doesn't simply lie on the face as that was cut.", "rev-vdW-DF2": 1.3, "r²SCAN+rVV10": 1.43, "optB88-vdW": 1.33, "RPBE": 1.44}, {"member": "NiAl(110)", "rev-vdW-DF2": 1.59, "r²SCAN+rVV10": 1.54, "optB88-vdW": 1.56, "RPBE": 1.68}, {"member": "NiSi(111)", "note": "CCCCC* moves distant atoms of the slab by up to 0.54 Å, so its energy may include a change of the face itself. C* moves distant atoms of the slab by up to 0.46 Å, so its energy may include a change of the face itself. The top moves an atom of the slab by 1.44 Å, so it doesn't simply lie on the face as that was cut.", "rev-vdW-DF2": 1.83, "r²SCAN+rVV10": 1.88, "optB88-vdW": 1.95, "RPBE": 1.98}, {"member": "NiSi₂(111)", "note": "CCCC* moves an atom of the slab by 1.09 Å, so it doesn't simply lie on the face as that was cut. The top moves an atom of the slab by 0.83 Å, so it doesn't simply lie on the face as that was cut.", "rev-vdW-DF2": 1.76, "r²SCAN+rVV10": 2.06, "optB88-vdW": 1.75, "RPBE": 1.88}, {"member": "PtSi(011)", "rev-vdW-DF2": 2.25, "r²SCAN+rVV10": 2.34, "optB88-vdW": 2.28, "RPBE": 2.35}, {"member": "Rh(111)", "rev-vdW-DF2": 1.13, "r²SCAN+rVV10": 1.11, "optB88-vdW": 1.17, "RPBE": 1.14}, {"member": "Rh(211)", "rev-vdW-DF2": 1.12, "r²SCAN+rVV10": 1.24, "optB88-vdW": 1.15, "RPBE": 1.06}, {"member": "RhAl(110)", "rev-vdW-DF2": 2.14, "r²SCAN+rVV10": 2.09, "optB88-vdW": 2.23, "RPBE": 2.37}, {"member": "Ru(0001)", "rev-vdW-DF2": 1.04, "r²SCAN+rVV10": 1.03, "optB88-vdW": 1.05, "RPBE": 1.07}, {"member": "Ru(10-15)", "rev-vdW-DF2": 1.06, "r²SCAN+rVV10": 1.09, "optB88-vdW": 1.1, "RPBE": 1.09}, {"member": "RuAl(100)", "rev-vdW-DF2": 2.02, "r²SCAN+rVV10": 2.03, "optB88-vdW": 2.04, "RPBE": 2.08}, {"member": "TaSi₂(10-12)", "note": "C* moves an atom of the slab by 0.83 Å, so it doesn't simply lie on the face as that was cut. The top moves an atom of the slab by 1.0 Å, so it doesn't simply lie on the face as that was cut.", "rev-vdW-DF2": 1.27, "r²SCAN+rVV10": 1.32, "optB88-vdW": 1.26, "RPBE": 1.4}, {"member": "tetragonal MoSi₂(112)", "note": "CCCCC* moves an atom of the slab by 1.08 Å, so it doesn't simply lie on the face as that was cut. C* moves distant atoms of the slab by up to 0.43 Å, so its energy may include a change of the face itself. The top moves an atom of the slab by 0.83 Å, so it doesn't simply lie on the face as that was cut.", "rev-vdW-DF2": 1.92, "r²SCAN+rVV10": 2.04, "optB88-vdW": 1.85, "RPBE": 1.9}, {"member": "tetragonal WSi₂(112)", "note": "CCCCC* moves an atom of the slab by 1.09 Å, so it doesn't simply lie on the face as that was cut. C* moves distant atoms of the slab by up to 0.41 Å, so its energy may include a change of the face itself. On a rigid slab the saddle has no imaginary mode, so its lowest one is left out of the rates.", "rev-vdW-DF2": 1.78, "r²SCAN+rVV10": 1.95, "optB88-vdW": 1.75, "RPBE": 1.72}, {"member": "γ-TiAl(110)", "note": "On a rigid slab the saddle has no imaginary mode, so its lowest one is left out of the rates.", "rev-vdW-DF2": 1.77, "r²SCAN+rVV10": 1.85, "optB88-vdW": 1.7, "RPBE": 1.84}, {"member": "δ-Ni₂Si(100)", "rev-vdW-DF2": 1.35, "r²SCAN+rVV10": 1.29, "optB88-vdW": 1.56, "RPBE": 1.48}, {"member": "θ-CuAl₂(001)", "note": "CCCCC* moves distant atoms of the slab by up to 0.49 Å, so its energy may include a change of the face itself. The top moves distant atoms of the slab by up to 0.56 Å, so its energy may include a change of the face itself.", "rev-vdW-DF2": 1.86, "r²SCAN+rVV10": 2.1, "optB88-vdW": 1.74, "RPBE": 1.91}], "agreement": {"margin": 0.05, "all methods but RPBE": {"on_each_member's_sign": {"agree": 33, "disagree": 0}, "on_each_pair's_order": {"agree": 405, "disagree": 55, "too_close_to_tell": 68}}, "all methods": {"on_each_member's_sign": {"agree": 33, "disagree": 0}, "on_each_pair's_order": {"agree": 396, "disagree": 70, "too_close_to_tell": 62}}, "r²SCAN+rVV10 against rev-vdW-DF2": {"on_each_member's_sign": {"agree": 33, "disagree": 0}, "on_each_pair's_order": {"agree": 435, "disagree": 16, "too_close_to_tell": 77}, "mean_difference": 0.0667, "mean_absolute_difference_as_percent_of_the_mean_size": 6.9, "mean_absolute_difference_in_changes_between_members_as_percent_of_their_mean_size": 30.5}, "optB88-vdW against rev-vdW-DF2": {"on_each_member's_sign": {"agree": 33, "disagree": 0}, "on_each_pair's_order": {"agree": 452, "disagree": 14, "too_close_to_tell": 62}, "mean_difference": 0.00879, "mean_absolute_difference_as_percent_of_the_mean_size": 4.3, "mean_absolute_difference_in_changes_between_members_as_percent_of_their_mean_size": 21.6}, "RPBE against rev-vdW-DF2": {"on_each_member's_sign": {"agree": 33, "disagree": 0}, "on_each_pair's_order": {"agree": 446, "disagree": 18, "too_close_to_tell": 64}, "mean_difference": 0.0797, "mean_absolute_difference_as_percent_of_the_mean_size": 7.2, "mean_absolute_difference_in_changes_between_members_as_percent_of_their_mean_size": 27.2}}}]}